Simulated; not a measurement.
{"formula": "BaPd2PtGa4", "space_group": "R-3m", "property": "electric field gradients and quadrupole couplings", "method": {"name": "r²SCAN", "program": "our DFT code", "known_error": "These runs use's own PAW data, which differ from the ground state's."}, "notes": ["The gradients are for atoms at rest. Vzz is the tensor's principal value of largest size. A coupling is the size of eQVzz/h, for the isotope's tabulated quadrupole moment Q (Stone, IAEA, INDC(NDS)-0833, 2021). A site's number counts its element's sites in the structure's order.", "Spin–orbit coupling is left out, which can move the gradients at and beside Pt. In our tests it moved some heavy elements' by next to nothing, and Bi's in Bi₂Se₃ by over half.", "We haven't compared a gradient at Pt with measurement, so the known error doesn't cover it."], "caution": "Some of these results are doubtful; see the notes after them.", "structure": {"cell": {"a": 4.3, "c": 29.509}, "sites": [["Ba", "3a", 0, 0, 0], ["Pd", "6c", 0, 0, 0.2273], ["Pt", "3b", 0, 0, 0.5], ["Ga", "6c", 0, 0, 0.1342], ["Ga", "6c", 0, 0, 0.4101]], "relaxed_in": "r²SCAN", "starting_structure": "a calculated one from the Alexandria database"}, "values": {"sites": {"Ba": {"Vzz_1e21_V_per_m2": -1.71, "asymmetry": 0.0, "isotope": "137Ba", "quadrupole_coupling_size_MHz": 9.79, "highest_NQR_line_MHz": 4.89}, "Pd": {"Vzz_1e21_V_per_m2": -1.28, "asymmetry": 0.0, "isotope": "105Pd", "quadrupole_coupling_size_MHz": 20.4, "highest_NQR_line_MHz": 6.11}, "Pt": {"Vzz_1e21_V_per_m2": -1.74, "asymmetry": 0.0, "Vzz_axis": "along c (towards a neighbouring Ga)"}, "Ga1": {"Vzz_1e21_V_per_m2": 7.23, "asymmetry": 0.0, "isotope": "69Ga", "quadrupole_coupling_size_MHz": 29.9, "highest_NQR_line_MHz": 15.0}, "Ga2": {"Vzz_1e21_V_per_m2": -3.58, "asymmetry": 0.0, "isotope": "69Ga", "quadrupole_coupling_size_MHz": 14.8, "highest_NQR_line_MHz": 7.4}}}, "ground_state": {"method": "r²SCAN", "program": "our DFT code", "energy_above_hull_meV_per_atom": 108, "magnetic_order": "none"}, "notes_on_the_results": {"notes": ["At Pt, a coarser mesh of k-points changes the gradient by 16%.", "By Löwdin's projections in our DFT code, Pt's d orbitals hold 9.02 electrons, and dxy + dx²−y² − (dxz + dyz)/2 − dz² is +0.04, with z along the axis of Vzz. These counts move charge from anions to cations, so they compare only between sites with like neighbours, and to about 0.03 electron. A positive imbalance makes Vzz more positive, but uneven p orbitals, which aren't counted, often outweigh it.", "The gradient at Pd and Pt is what is left of large parts that cancel. In our repeats of gradients over 0.3 × 10²¹ V/m² that passed our other checks, our DFT code's and VASP's sizes differed by over a quarter at 3 of 36 sites of Pd.", "At Ba, Pd, Ga1 and Ga2, a coarser mesh of k-points may change the gradient by up to a quarter, or by 0.04 × 10²¹ V/m² where it is small."]}, "run_times": {"this_property": ["Our DFT code, r²SCAN single point with electric field gradients (8 atoms, 2,700 k-points): 28 s on 4 vCPUs (Intel Xeon).", "Our DFT code, r²SCAN single point with electric field gradients on a coarser k-mesh as a check (8 atoms, 1,350 k-points): 53 s on 4 vCPUs (Intel Xeon).", "Our DFT code, r²SCAN single point (8 atoms, 722 k-points): 61 s on 4 vCPUs (Intel Xeon).", "Together these used 9.5 vCPU-minutes."]}}